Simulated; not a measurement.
{"formula": "Dy3AgGeS7", "space_group": "P6_3", "property": "point defect", "of": {"defect": "Dy on Ge's site"}, "method": {"name": "r²SCAN supercell at one k-point, searched from several starting structures in PBEsol, corrected for its size, and set against HSE06's band edges, with the 4f electrons of Dy held in the core, as many as Dy³⁺ has", "program": "VASP 6.6.1, with our DFT code for the band edges and the permittivity, and pydefect 0.10.1 for the correction", "known_error": "This sort of defect wasn't checked systematically, but donors' levels deeper than 0.1 eV were 0.4 eV from measured ones on average, and anion vacancies' 0.6 eV; any level at which the 4f shell of Dy gains or loses an electron is missing, and so is any charge that needs one; formation energies were 0.5 eV off for Schottky and Frenkel pairs, nearly all in halides, and a like calculation of neutral oxygen vacancies was 0.8 eV off."}, "notes": ["Charges from +3 to −1 were calculated, in a supercell of 48 atoms whose images lie 10.0 Å apart. There, at one mean-value k-point, away from Γ, VASP relaxed 15 defect structures with PBEsol, and then, with r²SCAN, the best at each charge that the defect held. A relaxation stops, often at its first step in the second functional, once it is predicted to gain under 4 meV more in the first or 8 meV in the second, and that gain is counted. One that runs out of steps may have up to 50 meV left. The size correction (after Kumagai and Oba) uses a static permittivity of 15.8 to 16.3 by axis.", "Aligned by the mean electrostatic potential, HSE06's valence-band top lies 0.40 eV below r²SCAN's, and its conduction-band bottom 0.20 eV above r²SCAN's, whose gap is 2.33 eV with the supercell's settings. The 4f electrons of Dy are held in the core, so any band edge, level or trapping that they would bring is left out. Unless it is said below, a deep level stays put while those edges move, so its depth changes by that edge's shift.", "The remaining notes are on the crystal's structure and ground state.", "Dy is calculated as trivalent, with its 4f electrons held in the core, so their moment and levels are left out. Its PAW file is pslibrary's, regenerated with an added f projector that was set by agreement with VASP.", "r²SCAN puts Cu's and Ag's filled d levels too high, so such a compound's gap is typically 0.6 to 1.1 eV too narrow, and can close."], "caution": "Some of these results are doubtful; see the notes after them.", "values": {"host_band_gap_eV": 2.92, "stable_charges": [1, -1], "further_charges_may_be_stable": true, "transition_levels": [{"charges": "+1/-1", "above_valence_band_eV": 0.36, "below_conduction_band_eV": 2.56}], "formation_energy_with_fermi_level_at_valence_band_top_eV": {"+3": 3.36, "+2": 3.0, "+1": 2.73, "-1": 3.46}, "formation_energy_with_fermi_level_in_mid_gap_eV": 2.0, "growth_for_these_energies": {"favours_the_defect": "most", "chemical_potentials_from_elements_at_0_K_eV": {"Dy": -5.96, "Ge": -1.11}, "in_equilibrium_with": ["the phases into which the crystal would decompose, in its place", "solid GeS₂ from the Materials Project", "solid Dy₂S₃ (structure by analogy)", "solid Dy₆S₁₁ (structure by analogy)"]}, "opposite_growth": {"chemical_potentials_from_elements_at_0_K_eV": {"Dy": -5.13, "Ge": -0.01}, "in_equilibrium_with": ["the phases into which the crystal would decompose, in its place", "elemental Ag", "solid GeS₂ from the Materials Project", "solid Dy₂S₃ (structure by analogy)", "solid Ag₂GeS₃ from our own calculations"], "adds_to_formation_energy_eV": 0.28}}, "structure": {"cell": {"a": 9.981, "c": 5.774}, "sites": [["Ag", "2a", 0, 0, 0], ["Dy", "6c", 0.1332, 0.361, 0.3978], ["Ge", "2b", "1/3", "2/3", 0.813], ["S", "2b", "1/3", "2/3", 0.1919], ["S", "6c", 0.107, 0.275, 0.9366], ["S", "6c", 0.1016, 0.5807, 0.6514]], "relaxed_in": "r²SCAN", "starting_structure": "a guess, made by putting other elements into another crystal's structure, and relaxing or resizing it with learned potentials"}, "ground_state": {"method": "r²SCAN", "program": "our DFT code", "energy_above_hull_meV_per_atom": 10, "magnetic_order_without_4f_moments": "none"}, "notes_on_the_results": {"notes": ["The level (+1/−1) is where those two charges cross, but the charge 0 may be stable between them, since the search for a trapped hole found only one that has at most a quarter of its orbital on any one atom, and whose depth this method can't give. Such a carrier can still be a small polaron that one atom shares with its neighbours. By r²SCAN or r²SCAN+rVV10, with the self-interaction taken out, most that we examined had over two thirds of their orbital on seven atoms. The charge of +1 may not be stable at all, since the state at a charge of 0 may lie lower.", "At a charge of −1, it has 4 S at 2.48 to 2.57 Å, where Ge had 4 S at 2.19 to 2.23 Å. At a charge of +1, it has 4 S at 2.54 to 2.60 Å, where Ge had 4 S at 2.19 to 2.23 Å, and lies 0.3 Å off the site, and one S atom has moved 0.8 Å away from the defect's site, and two S have formed a bond of 2.07 Å.", "These energies put the crystal 10 meV per atom above its competing phases of other formulas, which is within the functional's error, so it is taken as level with them, which narrows the chemical potentials' range or fixes them.", "These further numbers aren't settled. A state at a charge of 0 isn't counted, since a carrier might trap itself more deeply. If it is counted, then by r²SCAN's own states, at +3, +2, +1, 0 and −1, the metastable (0/−1) lies 0.00 eV above the valence-band top. A carrier in a wide orbital is counted from its band edge there, and moves with it from r²SCAN to HSE06. The energy of a hole in a wide orbital depends on the cell. At its one k-point, the perfect crystal's highest filled level lies 0.20 eV below the valence-band top. At a charge of 0 the search for a trapped hole found one that is bound by 0.32 eV, but only 21% of it lies on its leading atom. The distortion that traps the hole costs 0.50 eV, so that its light would peak at 2.10 eV.", "At a charge of +3 and +2, where it isn't stable, the last carriers may be the band's own, which only so small a cell holds near the defect. This Dy has no valence electron left to give once the defect's charge is −1, so at +1 the further holes are on the host's atoms. Only the nearest neighbours are listed, so longer bonds may be left out. HSE06 often makes so wide a gap too narrow, by a few tenths of an eV or, in the widest, by over 2 eV, so levels may lie further from one edge or both than is given, and one just inside the true gap may be missed. The edges' error also passes into the formation energies of charged states, and of those with a shallow or localised carrier."]}, "run_times": {"this_property": ["Our DFT code, r²SCAN single point (24 atoms, 36 k-points): 14 s on 4 vCPUs (AMD EPYC).", "Our DFT code, HSE06 single point with band energies (24 atoms, 36 k-points, bands at 4 k-points): 11 min on 16 vCPUs (Intel Xeon).", "Our DFT code, r²SCAN single point with band energies (24 atoms, 45 k-points, bands at 4 k-points): 22 s on 4 vCPUs (AMD EPYC).", "Our DFT code, r²SCAN DFPT Γ-point phonons, permittivity and Born charges with their ground state (24 atoms, 45 k-points, 288-point k-mesh for the field's response in a reduced basis): 26 min on 16 vCPUs (Intel Xeon).", "pydefect, finite-size charge corrections, 24 runs: 2 to 3 s each on 4 vCPUs (AMD EPYC), summing to 52 s.", "Its runs, timed or not, include those on the perfect crystal, and any on an element, but not those behind its hull of competing phases."]}}